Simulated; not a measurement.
{"material": "amorphous Si₆₀H₂₃B₁₇ at 2.152 g/cm³", "family": "covalent amorphous films", "design": {"base": "Si", "second": "B", "second_percent": 17, "third": "H", "third_percent": 23, "fourth": null, "fourth_percent": 0, "packing": 97}, "nominal_atomic_percent": {"B": 17.0, "H": 23.0, "Si": 60.0}, "method": "One cell of this glass, which learned potentials quenched from the melt and DFT then relaxed. One cell's values scatter about the glass's. Springs hindered gas molecules from forming while it was hot, and where there is Si they also hinder any O from bonding to C or H. The density is an input. So fast a quench leaves far more dangling bonds than a real film has, and the composition may really crystallise or unmix. VASP then calculated the cells in r²SCAN+rVV10 at one k-point, without spin. A cell counts as relaxed if no force is over 0.15 eV/Å. A learned potential proposes how the ions follow a strain or a field, and directions in which it slides are pinned. That can leave one cell's modulus a fifth too high. The moduli are Voigt's averages, an upper bound. Neighbours are counted within 0.4 Å of the sum of their covalent radii but not across four-membered rings, and their means are over the atoms other than hydrogen. The mean bond length averages each kind of bond's median, and leaves out bonds to hydrogen. The formation energy is from the elements' crystals and molecules, whose runs had their own cutoff and k-meshes, with no correction. The electrons' responses are plain r²SCAN's. The spectrum is of independent electrons on a finer mesh, with the empty bands raised by HSE06's shift. The index is at 633 nm, from ε∞ in a finite field, with that spectrum's dispersion. A defect's absorption can pull a cell's index below √ε∞.", "check_against_measurements": {"summary": "Against measurements on deposited films, at their measured densities, this method's mean error, and its root-mean-square error in a change, were: Young's modulus 15% high and 31% (9 cases, and 4 with no value); index 31% high and 76% (10 cases, and 7 with no value); dielectric constant κ 4% low and 23% (13 cases, and 1 with no value). Over amorphous materials of all sorts, they were 1% high and 2% for 50 bond lengths, and 1% high and 13% for 53 coordination numbers. The index did no better than predicting no change. No formation energy or thermal conductivity was compared.", "properties": {"Young's modulus": {"bar": "missed, with an error in a change of 31%, against a bar of 22% and 143% for predicting no change", "least_change_taken_as_resolved": "37%"}, "dielectric constant κ": {"bar": "missed, with an error in a change of 23%, against a bar of 15% and 40% for predicting no change", "least_change_taken_as_resolved": "27%"}, "mean bond length": {"bar": "missed, with an error in a change of 2.7% among films, against a bar of 2% and 22% for predicting no change", "least_change_taken_as_resolved": "4%"}, "mean coordination number": {"bar": "missed, with an error in a change of 13% (15% among films), against a bar of 10% and 69% for predicting no change", "least_change_taken_as_resolved": "17%"}}, "failed": {"refractive index": "an error in a change of 76%, against a bar of 3.5% and 18% for predicting no change"}}, "atoms_in_the_cell": {"B": 20, "H": 28, "Si": 72}, "density_g_per_cm3": 2.152, "youngs_modulus_gpa": 98.986, "mean_coordination": 4.25, "mean_bond_length_angstrom": 2.209, "formation_energy_ev_per_atom": 0.238, "pressure_gpa": 1.412, "bulk_modulus_gpa": 60.311, "shear_modulus_gpa": 40.354, "failures": [], "structure_from_the_learned_potential": {"cubic_cell_side_angstrom": 12.048, "positions_angstrom": {"B": [[2.956, 5.283, 3.667], [5.64, 1.355, 9.883], [8.307, 1.604, 2.804], [8.791, 0.72, 0.091], [9.978, 1.103, 2.626], [10.315, 0.581, 0.927], [6.745, 4.549, 7.473], [10.832, 4.641, 7.766], [9.63, 4.137, 8.936], [4.25, 1.506, 2.841], [5.929, 4.685, 0.702], [9.379, 11.209, 0.436], [7.407, 0.102, 2.521], [8.823, 0.087, 3.56], [9.206, 1.92, 1.291], [0.758, 11.932, 5.894], [1.948, 12.027, 7.157], [4.001, 6.513, 3.071], [7.552, 1.265, 1.204], [7.73, 11.588, 0.824]], "H": [[7.245, 9.106, 2.425], [11.419, 0.765, 0.512], [10.272, 2.024, 5.054], [6.812, 11.063, 0.266], [7.966, 2.524, 3.484], [0.124, 3.223, 1.214], [4.801, 2.418, 2.299], [6.596, 0.838, 10.387], [6.164, 5.552, 7.813], [4.195, 0.201, 0.085], [2.697, 0.889, 10.528], [1.777, 0.951, 7.965], [8.706, 1.141, 10.877], [6.619, 1.877, 0.807], [0.813, 6.901, 5.24], [10.982, 1.594, 3.042], [5.616, 2.549, 9.999], [6.63, 3.678, 8.297], [9.529, 3.023, 0.974], [11.124, 5.791, 7.588], [9.99, 1.802, 7.048], [7.233, 6.851, 1.91], [9.855, 10.477, 11.681], [2.678, 4.436, 2.83], [5.486, 3.61, 0.966], [6.62, 0.868, 5.077], [3.425, 2.106, 8.574], [9.457, 2.956, 8.914]], "Si": [[7.197, 4.956, 4.063], [9.278, 5.565, 4.927], [2.168, 4.41, 6.98], [2.611, 6.721, 7.322], [0.882, 5.97, 0.409], [2.708, 6.737, 9.636], [4.083, 0.335, 10.503], [1.491, 9.169, 1.878], [3.46, 9.146, 5.213], [4.056, 10.294, 9.496], [8.746, 0.988, 7.251], [4.667, 6.117, 1.263], [11.542, 2.657, 4.648], [0.073, 10.106, 5.482], [11.55, 0.492, 9.605], [10.371, 8.297, 2.439], [4.626, 7.393, 6.243], [3.755, 0.519, 6.494], [5.359, 8.323, 0.345], [7.123, 8.564, 3.816], [3.757, 4.753, 10.264], [2.044, 10.383, 8.289], [0.11, 1.056, 7.377], [11.875, 10.089, 3.151], [5.643, 6.763, 4.198], [2.828, 4.728, 0.367], [11.46, 4.445, 9.739], [3.115, 11.359, 0.925], [5.983, 3.899, 5.741], [8.493, 4.869, 10.393], [4.75, 11.045, 5.077], [4.72, 9.971, 1.898], [5.56, 0.676, 7.966], [1.528, 2.73, 0.608], [9.987, 9.527, 6.097], [1.891, 9.859, 11.762], [6.815, 10.131, 5.482], [2.347, 1.11, 2.193], [2.574, 3.252, 8.983], [6.092, 10.439, 8.406], [1.21, 1.117, 4.33], [8.109, 7.21, 7.995], [3.598, 8.528, 10.864], [3.42, 1.914, 4.636], [3.389, 8.417, 3.029], [7.408, 5.35, 1.766], [7.196, 6.816, 10.056], [1.669, 8.793, 6.62], [0.71, 2.531, 10.354], [11.233, 4.764, 1.412], [11.035, 8.438, 10.221], [0.047, 3.409, 6.805], [0.398, 6.526, 10.264], [5.464, 11.931, 3.019], [6.751, 1.762, 6.271], [11.188, 4.723, 3.763], [8.744, 11.445, 5.48], [9.319, 5.561, 0.398], [7.508, 8.673, 11.397], [6.086, 4.905, 10.802], [1.102, 5.975, 4.1], [3.655, 4.133, 5.195], [9.59, 8.929, 8.401], [8.053, 10.239, 9.66], [9.17, 0.252, 9.53], [9.966, 11.095, 2.321], [6.412, 8.529, 7.125], [0.412, 10.363, 10.048], [9.254, 7.882, 4.485], [0.356, 7.19, 2.28], [9.595, 7.93, 0.17], [8.724, 5.095, 7.211]]}}, "structure_relaxed_by_dft": {"cubic_cell_side_angstrom": 12.048, "positions_angstrom": {"B": [[3.161, 5.274, 3.496], [5.694, 1.435, 9.761], [8.189, 1.718, 2.727], [8.795, 0.656, 0.103], [9.881, 1.331, 2.559], [10.333, 0.877, 0.876], [6.609, 4.577, 7.404], [10.834, 4.697, 7.751], [9.575, 4.109, 8.804], [3.921, 1.147, 2.525], [5.869, 4.601, 0.688], [9.656, 11.328, 0.465], [7.279, 0.212, 2.617], [8.746, 0.166, 3.455], [9.007, 1.995, 1.182], [0.646, 11.884, 5.987], [1.902, 0.026, 7.17], [4.108, 6.551, 2.907], [7.449, 1.129, 1.203], [8.129, 11.411, 1.321]], "H": [[7.339, 8.868, 2.394], [11.345, 1.231, 0.362], [10.091, 2.222, 5.087], [7.523, 10.406, 1.13], [7.82, 2.625, 3.4], [11.837, 3.187, 1.213], [4.291, 2.016, 1.774], [6.703, 0.918, 10.189], [6.059, 5.616, 7.71], [4.574, 0.211, 0.09], [2.85, 1.072, 10.871], [1.715, 1.003, 7.98], [8.546, 1.004, 10.945], [6.494, 1.51, 0.601], [1.329, 6.721, 5.162], [10.753, 1.959, 3.044], [5.65, 2.635, 9.895], [6.508, 3.729, 8.261], [9.122, 3.103, 0.762], [11.104, 5.86, 7.573], [10.04, 1.757, 7.06], [7.001, 6.69, 1.78], [10.046, 10.526, 11.735], [3.09, 4.456, 2.175], [5.225, 3.635, 0.985], [6.653, 0.797, 5.042], [3.363, 2.074, 8.826], [9.517, 2.905, 8.828]], "Si": [[7.228, 4.959, 4.066], [9.313, 5.517, 4.962], [2.263, 4.34, 6.927], [2.69, 6.664, 7.384], [0.892, 5.944, 0.474], [2.721, 6.759, 9.744], [4.184, 0.449, 10.572], [1.543, 9.425, 2.035], [3.467, 9.095, 5.242], [4.041, 10.363, 9.58], [8.776, 0.958, 7.16], [5.28, 6.412, 1.323], [11.445, 2.73, 4.753], [0.053, 10.034, 5.604], [11.495, 0.522, 9.625], [10.43, 8.12, 2.515], [4.669, 7.359, 6.226], [3.687, 0.537, 6.445], [5.512, 8.477, 0.24], [7.16, 8.516, 3.838], [3.673, 4.74, 10.509], [2.067, 10.435, 8.324], [0.037, 1.06, 7.402], [11.733, 9.941, 3.265], [5.683, 6.732, 4.193], [2.638, 4.435, 0.618], [11.257, 4.57, 9.872], [3.497, 11.554, 1.116], [6.001, 3.798, 5.656], [8.508, 4.748, 10.391], [4.715, 10.999, 5.147], [4.889, 9.866, 1.967], [5.537, 0.724, 7.866], [1.19, 2.62, 0.56], [9.965, 9.469, 6.113], [1.991, 10.154, 11.957], [6.813, 10.118, 5.442], [1.838, 1.013, 2.245], [2.543, 3.287, 9.056], [6.038, 10.482, 8.414], [0.949, 1.06, 4.407], [8.11, 7.238, 7.975], [3.553, 8.613, 10.993], [3.221, 1.769, 4.391], [3.428, 8.451, 3.04], [7.427, 5.132, 1.752], [7.319, 6.747, 10.071], [1.705, 8.76, 6.703], [0.528, 2.598, 10.302], [11.207, 4.77, 1.458], [11.111, 8.521, 10.294], [0.08, 3.429, 6.858], [0.408, 6.559, 10.319], [5.391, 11.823, 3.089], [6.806, 1.721, 6.201], [11.263, 4.774, 3.8], [8.755, 11.385, 5.407], [9.326, 5.555, 0.343], [7.626, 8.678, 11.341], [6.019, 4.915, 10.8], [1.266, 5.922, 3.896], [3.693, 3.962, 4.978], [9.62, 8.919, 8.43], [8.035, 10.237, 9.619], [9.131, 0.218, 9.451], [10.275, 11.404, 2.3], [6.408, 8.568, 7.125], [0.503, 10.467, 10.153], [9.265, 7.802, 4.544], [0.568, 7.353, 2.235], [9.668, 7.933, 0.229], [8.618, 5.104, 7.199]]}}, "run_times": ["melt and quenches on learned NEPs in LAMMPS, and an anneal on PET-MAD-S 1.6, 6 runs (120 atoms): 5,588 to 5,817 s each on 4 vCPUs (AMD EPYC).", "r²SCAN+rVV10 relaxation in VASP, 6 runs (120 atoms): 369 to 1,317 s each on 16 vCPUs (AMD EPYC).", "r²SCAN response to a field in VASP, with no result, 3 runs: 59 to 72 s each on 16 vCPUs (AMD EPYC).", "r²SCAN+rVV10 elastic constants in VASP, 6 runs (120 atoms): 654 to 1,282 s each on 16 vCPUs (AMD EPYC, Intel Xeon).", "HSE06 levels in VASP, 4 runs (120 atoms): 93 to 110 s each on 16 vCPUs (AMD EPYC).", "r²SCAN optical spectrum in VASP, 4 runs (120 atoms): 398 to 466 s each on 16 vCPUs (AMD EPYC).", "r²SCAN response to a field in VASP (120 atoms): 1,445 s on 16 vCPUs (AMD EPYC).", "r²SCAN+rVV10 force constants in VASP (120 atoms): 623 s on 16 vCPUs (AMD EPYC)."]}